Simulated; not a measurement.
{"formula": "Mg15Bi", "space_group": "P-6m2", "property": "optical response and colour of a metal", "method": {"name": "r²SCAN", "program": "dft", "known_error": "In our tests on 21 metals, its reflectance near 633 nm missed the measured one by 4 percentage points in the median, but by 19 to 28 in copper, TiN and AuAl₂, and in an earlier test by 38 in VN."}, "notes": ["The spectrum is that of independent particles, without local fields or spin–orbit coupling. The free electrons' damping isn't calculated, but taken as 0.1 eV. The transitions between bands are smeared by 0.1 eV, and their lifetimes, which would smooth peaks and dips, are left out.", "A reflectance is a flat surface's at normal incidence, and the colour is that of its mirror reflection in daylight. They and ε are means over polarisations. The film is free-standing and has that mean ε, and the sunlight is AM1.5G. The sphere is far smaller than the wavelength, and a value for a range is a mean over photon energy.", "The lowest plasmon is taken as the first energy at which ε₁ rises through zero with an ε₂ under 2, or under 5 if that zero is sharp. The strongest peak of energy loss can lie far higher. Over 8 eV ε₁ often grazes zero, so the plasmon can be many eV wide, and another zero could have counted. Its energy hasn't been tested against measurement."], "structure": {"cell": {"a": 6.395, "c": 10.392}, "sites": [["Mg", "1a", 0, 0, 0], ["Mg", "2h", "1/3", "2/3", 0.2493], ["Mg", "3j", 0.5001, 0.4999, 0], ["Mg", "3k", 0.4989, 0.5011, 0.5], ["Mg", "6n", 0.8311, 0.1689, 0.247], ["Bi", "1b", 0, 0, 0.5]], "relaxed_in": "r²SCAN", "starting_structure": "a calculated one from the Materials Project"}, "values": {"unscreened_plasma_energy_of_free_electrons_eV": 4.73, "polarisation_of_plasmon_and_onset": "none, as they are those of the mean ε", "lowest_plasmon_eV": 11.25, "interband_onset_eV": null, "reflectance_percent": {"450 nm": 87, "550 nm": 86, "633 nm": 86, "650 nm": 86}, "permittivity_at_633_nm": {"ε1": -31, "ε2": 15}, "interband_ε2": {"0.5 eV": 159, "0.75 eV": 111, "1 eV": 81, "1.25 eV": 47, "1.5 eV": 30, "2 eV": 14, "3 eV": 3.9, "5 eV": 0.85}, "plasmonic_quality_−ε1/ε2_at_633_nm": 2.0, "colour_CIELAB": {"L*": 95, "a*": 0, "b*": 0, "C*": 0}, "sunlight_absorbed_by_an_opaque_piece_percent": 14, "daylight_through_a_10_nm_film_percent": 20, "width_of_hyperbolic_range_eV": 0.0, "absorption_of_a_small_sphere_in_water_um2_per_um3": {"400 to 700 nm": 6.1, "700 to 1350 nm": 1.5}, "mean_interband_ε2_from_800_to_2500_nm": 80}, "ground_state": {"method": "r²SCAN", "program": "dft", "energy_above_hull_meV_per_atom": 36, "magnetic_order": "none"}, "notes_on_the_results": {"notes": ["The free electrons' plasma energy is 4.73 eV (4.7 across c and 4.8 along c). With the transitions between bands, the lowest plasmon lies at 11.25 eV, where the mean ε₁ rises through zero and ε₂, with the free electrons' part, is 0.09.", "The mean ε₂ of the transitions between bands is already over 1 at 0.3 eV, the lowest energy that is looked at, so no onset is given. But it falls under 1 higher up. Counting only energies below 5 eV, it stays there longest from 4.71 eV, and that stretch lasts up to 20 eV, as far as is looked. A clear window, in which it stays under 1 just above the plasmon, is looked for only where the plasmon lies under 5 eV.", "At 633 nm, depending on the polarisation, it reflects 85% across c and 88% along c, a contrast of 3 points.", "The absorption of a small sphere of it in water has no strong, clear peak between 0.5 and 5 eV, but rises to 331 μm² per μm³ by 5 eV. The sphere's plasmon needs ε₁ near −3.5 and a small ε₂."]}, "run_times": {"this_property": ["r²SCAN single point with independent-particle optics (16 atoms, 245 k-points, 191 bands, k·p interpolation between the k-points): 2.7 min on 4 vCPUs (AMD EPYC)."]}}